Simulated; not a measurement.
{"formula": "YbMgSn", "space_group": "P-62m", "property": "Seebeck coefficient against doping and temperature", "of": {"carriers": "electrons"}, "method": {"name": "Boltzmann equation at a constant relaxation time, on r²SCAN's bands with spin–orbit coupling", "program": "The DFT code and BoltzTraP2 26.3.1", "known_error": "In our tests on six undoped semimetals at 300 K, it had the wrong sign in four, and missed the measured coefficients by 9 to 177 μV/K. In later tests with the DFT code on ScAs and WSi₂, whose bands overlap by over 1 eV, it had the right signs, and missed their small coefficients by up to 7 μV/K. Our only test on a doped crystal whose bands overlap by over 0.1 eV in r²SCAN was Cu₃SbSe₄, which is really a semiconductor, and there it missed measured coefficients by up to 340 μV/K."}, "notes": ["BoltzTraP2 interpolated the bands from 526 k-points that symmetry leaves distinct, and misses further points near the edges by about 1 meV.", "Each mass is that of one parabolic band with as many electrons and the same conductivity or Seebeck coefficient. Those are of the electrons alone, and count the undoped crystal's own among them.", "The values without an axis are for grains of all orientations side by side.", "While one sign of carrier conducts, the coefficient depends on how the relaxation time changes with energy, and not on its length. The second set of values has scattering in proportion to the density of states, which in doped crystals missed measurements by more, nearly always falling short, and sometimes had the wrong sign. Among undoped semimetals it had the measured sign in CoSi, NbP, NbAs, TaAs and ScAs, but on r²SCAN's bands not in Fe₂VAl.", "Doping only moves the Fermi level in the static crystal's bands, which is crude at 10²¹ per cm³. Phonon drag and polarons are left out, and whether the crystal can be so doped or so heated isn't calculated.", "The remaining notes are on the crystal's structure and ground state.", "r²SCAN binds trivalent Yb too weakly, by about 0.6 eV for each Yb atom beyond its usual error, and divalent YbCl₂ by 0.4, in our tests against measurement. It also puts Yb's filled 4f levels too high, which narrows the gap of a compound of divalent Yb or closes it."], "caution": "Some of these results are doubtful; see the notes after them.", "structure": {"cell": {"a": 7.587, "c": 4.664}, "sites": [["Yb", "3f", 0.4259, 0, 0], ["Mg", "3g", 0.754, 0, 0.5], ["Sn", "1a", 0, 0, 0], ["Sn", "2d", "1/3", "2/3", 0.5]], "relaxed_in": "r²SCAN", "starting_structure": "a calculated one from the Materials Project"}, "values": {"net_doping_per_cm3": [1e+18, 1e+19, 1e+20, 1e+21], "seebeck_coefficient_microvolt_per_K": {"300 K": [-106, -106, -105, -82], "600 K": [-114, -114, -112, -96], "900 K": [-91, -91, -90, -80]}, "seebeck_coefficient_with_scattering_by_density_of_states_microvolt_per_K": {"300 K": [-72, -71, -66, -23], "600 K": [-66, -66, -65, -56], "900 K": [-65, -65, -64, -58]}, "seebeck_coefficient_by_axis_microvolt_per_K": {"a": {"300 K": [-90, -90, -91, -82], "600 K": [-114, -114, -113, -98], "900 K": [-92, -92, -91, -82]}, "c": {"300 K": [-123, -123, -120, -81], "600 K": [-113, -113, -112, -94], "900 K": [-89, -89, -88, -78]}}, "conductivity_over_relaxation_time_1e18_per_ohm_m_s": {"300 K": [24, 24, 26, 63], "600 K": [67, 67, 68, 85], "900 K": [99, 99, 100, 110]}, "conductivity_over_relaxation_time_by_axis_1e18_per_ohm_m_s": {"a": {"300 K": [19, 19, 20, 45], "600 K": [49, 49, 50, 63], "900 K": [75, 75, 75, 83]}, "c": {"300 K": [35, 35, 39, 98], "600 K": [100, 100, 100, 130], "900 K": [150, 150, 150, 160]}}, "undoped_seebeck_coefficient_microvolt_per_K": {"300 K": -106, "600 K": -114, "900 K": -91}, "undoped_seebeck_coefficient_with_scattering_by_density_of_states_microvolt_per_K": {"300 K": -72, "600 K": -66, "900 K": -65}, "undoped_seebeck_coefficient_by_axis_microvolt_per_K": {"a": {"300 K": -90, "600 K": -114, "900 K": -92}, "c": {"300 K": -123, "600 K": -113, "900 K": -89}}, "undoped_conductivity_over_relaxation_time_1e18_per_ohm_m_s": {"300 K": 24, "600 K": 67, "900 K": 99}, "undoped_conductivity_over_relaxation_time_by_axis_1e18_per_ohm_m_s": {"a": {"300 K": 19, "600 K": 49, "900 K": 75}, "c": {"300 K": 35, "600 K": 100, "900 K": 150}}, "undoped_carriers_of_each_sign_per_cm3": {"300 K": 3.3e+20, "600 K": 1.2e+21, "900 K": 2.4e+21}, "fermi_level_above_the_conduction_band_bottom_eV": {"300 K": [0.13, 0.13, 0.14, 0.21], "600 K": [0.2, 0.2, 0.2, 0.23], "900 K": [0.25, 0.25, 0.26, 0.28]}, "conductivity_mass_in_electron_masses": {"300 K": [0.41, 0.41, 0.42, 0.46], "600 K": [0.53, 0.53, 0.54, 0.56], "900 K": [0.7, 0.7, 0.7, 0.73]}, "seebeck_mass_in_electron_masses": {"300 K": [2.2, 2.2, 2.3, 2.9], "600 K": [2.6, 2.6, 2.6, 2.5], "900 K": [2.0, 2.0, 2.0, 1.9]}, "highest_power_factor_over_relaxation_time_1e10_W_per_m_K2_s": {"300 K": 42, "600 K": 86, "900 K": 82}, "doping_at_that_power_factor_per_cm3": {"300 K": 1e+21, "600 K": 1e+17, "900 K": 1e+17}, "seebeck_coefficient_at_that_power_factor_microvolt_per_K": {"300 K": -82, "600 K": -114, "900 K": -91}, "with_a_coefficient_of_at_least_100_microvolt_per_K": {"highest_power_factor_over_relaxation_time_1e10_W_per_m_K2_s": {"300 K": 34}, "doping_at_that_power_factor_per_cm3": {"300 K": 4e+20}, "seebeck_coefficient_at_that_power_factor_microvolt_per_K": {"300 K": -100}}, "overlap_of_these_bands_eV": 0.18}, "ground_state": {"method": "r²SCAN", "program": "dft", "energy_above_hull_meV_per_atom": 0, "magnetic_order": "none"}, "notes_on_the_results": {"notes": ["The undoped crystal's own electrons and holes change the coefficient by 10 μV/K or more up to 10²⁰ per cm³ at 300 K, up to 10²¹ at 600 K and up to 10²¹ at 900 K, and the second set's often at heavier doping and lower temperature too. Those values hang on the overlap, and on giving electrons and holes the same relaxation time. r²SCAN can close a real gap.", "The bands have an overlap of 0.18 eV, against an overlap of 0.18 eV without spin–orbit coupling. A narrow gap or an overlap can change much with the method, and these results with it. r²SCAN puts empty f bands too low and filled ones too high, so these results would be unreliable if the narrow f bands of Yb lay near a band edge, which this calculation doesn't tell.", "Within 0.3 eV of their bottom, the conduction bands have minima at A (one valley), at A (one valley, 0.02 eV higher), at a point near k = (0.17, 0.17, 0) (one valley, 0.10 eV higher), at a point near k = (0.5, 0, 0.31) (6 valleys, 0.14 eV higher) and further off at other points. Here k is in the reciprocal axes of the conventional cell. Valleys with a barrier of under 15 meV between them count as one.", "If the real crystal has a gap, even HSE06 may leave it too narrow or closed, since the structure was relaxed without one, which can move the bonds that set it.", "The undoped values hang on the overlap, and the coefficient above all on the assumption that electrons and holes have the same relaxation time.", "The highest power factor is sought among the dopings of 10¹⁷ to 10²¹ per cm³ that give the coefficient the carriers' own sign, and leave the Fermi level within 0.5 eV of the overlap. At 300, 600 and 900 K it is still rising at one of those limits. At 300 and 900 K its coefficient is under 100 μV/K in size, so the carriers' own conduction of heat would leave a poor thermoelectric.", "The remaining notes are on the crystal's structure and ground state.", "Learned potentials relaxed some other structures of this formula and put them higher, and DFT didn't calculate them, so one may still be lower.", "The ground state's bands, in r²SCAN, touch or overlap only slightly, and that functional can close a real gap.", "Spin–orbit coupling takes the ground state's density of states at the Fermi level from 0.16 to 2.01 per eV per atom. So large a change may come from a sharp peak, and is then unreliable."]}, "run_times": {"this_property": ["r²SCAN+SOC single point with band energies, 4 runs (9 atoms, 324 k-points): from 37 s (bands at 25 k-points) to 2.8 min (bands at 242 k-points) on 16 vCPUs (Intel Xeon), summing to 7.5 min.", "BoltzTraP2, band interpolation and Boltzmann transport (9 atoms, 42 bands, 526 irreducible k-points): 34 s on 4 vCPUs (AMD EPYC).", "BoltzTraP2, band interpolation and search for valleys (9 atoms, 42 bands, 526 irreducible k-points): 30 s on 4 vCPUs (AMD EPYC).", "Together these used 2.1 vCPU-hours."]}}